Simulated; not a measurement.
{"formula": "MgPdPtCu", "space_group": "F-43m", "property": "orbital make-up of the electronic states", "method": {"name": "r²SCAN, with Löwdin's projections of the states", "program": "our DFT code", "known_error": "In our tests on 61 crystals, our DFT code and VASP agreed within 0.05 eV on a centre and 1 point on a share nine times in ten, but another choice of orbitals often changes a share by 10 to 60% of itself, and typically moves a centre by 0.1 eV, or by 0.3 for an early metal's d and 0.7 for a metal's p."}, "notes": ["Our DFT code projects the states on free atoms' orbitals, made orthogonal by Löwdin's method, and our own script averages over energy, so counts and shares are approximate.", "A shell's centre is the mean energy of the middle 80% of its filled states, over all its element's atoms, and its marks are the means around their 10% and 90% points. Its count includes its share of the bonds, so a formally empty shell has one too.", "Energies are from the Fermi level, and states are counted down to −12 eV. A shell may have gaps between its marks, so its centre is a mean and needn't be a level. Weight in a distant band can pull a mark far out, and the centre too.", "Densities of states are of both spins, and are converged to about 5%, except beside narrow peaks and in dips. Those at the Fermi level are averaged over about 0.1 eV, so beside a steep edge they take in its tail.", "These states are calculated without spin–orbit coupling, which would split Pt 5d."], "caution": "Some of these results are doubtful; see the notes after them.", "values": {"filled_shells": {"Pd 4d": {"electrons_per_atom": 9.6, "centre_eV": -2.94, "lower_mark_eV": -4.7, "upper_mark_eV": -1.2}, "Pt 5d": {"electrons_per_atom": 9.4, "centre_eV": -3.05, "lower_mark_eV": -4.7, "upper_mark_eV": -1.1}, "Cu 3d": {"electrons_per_atom": 9.8, "centre_eV": -2.23, "lower_mark_eV": -4.0, "upper_mark_eV": -1.1}}, "states_at_the_fermi_level_per_eV_per_atom": 0.19, "mean_states_per_eV_per_atom_in_ranges_from_the_fermi_level": {"−1.5 to 0 eV": 0.99, "−0.3 to 0 eV": 0.21, "0 to 0.3 eV": 0.19, "0 to 1.5 eV": 0.28}, "shares_at_the_fermi_level_percent": {"Cu 3d": 16, "Pt 5d": 13, "Pd 4d": 13, "the rest": 58}, "states_at_the_fermi_level_per_eV_per_atom_of_its_element": {"Pd 4d": 0.096, "Pt 5d": 0.1, "Cu 3d": 0.12}}, "structure": {"cell": {"a": 6.108}, "sites": [["Mg", "4a", 0, 0, 0], ["Pd", "4c", 0.25, 0.25, 0.25], ["Pt", "4d", 0.75, 0.75, 0.75], ["Cu", "4b", 0.5, 0.5, 0.5]], "relaxed_in": "r²SCAN", "starting_structure": "a calculated one from the Alexandria database"}, "ground_state": {"method": "r²SCAN", "program": "our DFT code", "energy_above_hull_meV_per_atom": 17, "magnetic_order": "none"}, "notes_on_the_results": {"notes": ["Within 1.5 eV of the Fermi level the density of states, per eV and atom and averaged over about 0.1 eV, is highest (2.71) at the lower end of that range. Within 1.5 eV of the Fermi level it is lowest (0.18) at +0.10 eV.", "The rest of the states lies in shells that aren't named, such as most elements' outer s, or in no orbital, as between the atoms. At the Fermi level it is so large that the named shells are a poor description. Most metals' empty p shells aren't projected on, so their neighbours' counts and shares take in part of that weight."]}, "run_times": {"this_property": ["Our DFT code, r²SCAN single point with density of states (4 atoms, 10×10×10 k-mesh, 19×19×19 k-mesh for the density of states): 28 s on 4 vCPUs (Intel Xeon)."]}}